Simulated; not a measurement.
{"formula": "Sr2Eu2SnF10", "space_group": "I4/mmm", "property": "electric field gradients and quadrupole couplings", "method": {"name": "r²SCAN", "program": "dft", "known_error": "In our tests on 74 crystals, none a known magnet or with a U, 83 quadrupole couplings lay typically 10% from the measured ones, but small ones can be far off, and in four salts with nearly degenerate d orbitals Fe's Mössbauer splittings were mostly 1.6 to 3 times too large."}, "notes": ["The gradients are for atoms at rest. Vzz is the tensor's principal value of largest size. A coupling is the size of eQVzz/h, for the isotope's tabulated quadrupole moment Q (Stone, IAEA, INDC(NDS)-0833, 2021). A site's number counts its element's sites in the structure's order.", "Spin–orbit coupling is left out, which can move the gradients at and beside Eu and Sn. In our tests it moved some heavy elements' by next to nothing, and Bi's in Bi₂Se₃ by over half.", "We haven't compared a gradient at Eu with measurement, so the known error doesn't cover it.", "The gradients are those of the magnetic state, whose order, uneven filling of the orbitals or slight distortion can give a site a gradient or an asymmetry that the structure's symmetry forbids. Where it makes a site's atoms differ, the largest is given. An NQR line leaves out the hyperfine field of that order, which would split it.", "The remaining notes are on the crystal's structure and ground state.", "r²SCAN can make the volume of a compound of divalent Eu 5% too small.", "Going by its formulas, the lowest mixture of competing phases holds more trivalent Eu than the crystal does. r²SCAN binds that ion too weakly, and so puts the crystal too low against that mixture, by up to about 40 meV per atom.", "r²SCAN can choose the wrong magnetic order in a metal."], "caution": "Some of these results are doubtful; see the notes after them.", "values": {"sites": {"Sr": {"Vzz_1e21_V_per_m2": 0.11, "asymmetry": 0.0, "isotope": "87Sr", "quadrupole_coupling_size_MHz": 0.8, "highest_NQR_line_MHz": 0.133}, "Eu": {"Vzz_1e21_V_per_m2": 0.1, "asymmetry": 0.0, "Vzz_axis": "along c", "isotope": "151Eu", "quadrupole_coupling_size_MHz": 2.08, "highest_NQR_line_MHz": 0.623}, "Sn": {"Vzz_1e21_V_per_m2": -3.72, "asymmetry": 0.0}, "F1": {"Vzz_1e21_V_per_m2": -0.06, "asymmetry": 0.0}, "F2": {"Vzz_1e21_V_per_m2": -1.21, "asymmetry": 0.91}, "F3": {"Vzz_1e21_V_per_m2": 0.35, "asymmetry": 0.4}}}, "structure": {"cell": {"a": 4.104, "c": 29.018}, "sites": [["Sr", "4e", 0, 0, 0.2002], ["Eu", "4e", 0, 0, 0.3999], ["Sn", "2a", 0, 0, 0], ["F", "4d", 0, 0.5, 0.25], ["F", "8g", 0, 0.5, 0.0511], ["F", "8g", 0, 0.5, 0.1505]], "relaxed_in": "r²SCAN", "starting_structure": "a calculated one, made by putting other elements into a structure from the Materials Project or the Crystallography Open Database and relaxing it with the learned potential PET-OMat"}, "ground_state": {"method": "r²SCAN", "program": "dft", "energy_above_hull_meV_per_atom": 118, "magnetic_order": "ferromagnetic", "kind_of_order_is_decided_in_this_method": false}, "notes_on_the_results": {"notes": ["At Eu, a coarser mesh of k-points changes the gradient by 6%.", "At Sr, Sn, F1, F2 and F3, a coarser mesh of k-points may change the gradient by up to a quarter, or by 0.04 × 10²¹ V/m² where it is small.", "Where the asymmetry is near 1, Vzz's sign and axis say little.", "The remaining notes are on the crystal's structure and ground state.", "The magnetic order is undecided, since the lowest states are too close to rank with confidence.", "r²SCAN puts europium's filled 4f states too high, which often closes a gap, and then makes its magnetic order unreliable. In that functional the crystal's electrons nearly fill whole bands, so the real one may well be a semiconductor.", "Spin–orbit coupling takes the ground state's density of states at the Fermi level from 0.22 to 0.80 per eV per atom. So large a change may come from a sharp peak, and is then unreliable."]}, "run_times": {"this_property": ["r²SCAN single point with electric field gradients, 2 runs (15 atoms, spin-polarised): 29 s (400 k-points) and 2.2 min (1,024 k-points) on 16 vCPUs (Intel Xeon)."]}}